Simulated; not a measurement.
{"property": "capture of carriers at a defect's level", "host": "α-Al₂O₃", "formula": "Al2O3", "space_group": "R-3c", "defect": "Si on a site of Al next to Zr on a site of Al", "symbol": "Si_Al–Zr_Al", "level": "(-1/-2)", "method": "Every value is calculated by DFT, and not measured, in our plane-wave PAW DFT code. Each is under its method's name: the screened hybrid HSE06; DD-r²SCAN, which is r²SCAN with a share of 1/ε∞ = 0.322 of unscreened exact exchange; the middle-range hybrid HISS; or plain r²SCAN, whose gap is too narrow. The cell has 190 sites, on r²SCAN's lattice, with one mean-value k-point and smooth cutoffs centred on 510 eV (HSE06 and HISS) and 540 eV (DD-r²SCAN and r²SCAN). Each charge's start came from a search of many sites, shapes and spins in r²SCAN and HSE06, on an earlier build. HSE06 relaxed those starts. To find two states that a downhill path joins, one charge's structure is then given the other charge and relaxed. Each method relaxed both states at those spins, and followed each along the line through the minima, with closed shells kept unpolarised. Lower electronic states were searched for at both minima's structures, and not at the other points. The points take a looser SCF tolerance than the default, which moved a test's energy by under 0.2 meV. Where the carrier leaves its orbital on the defect, the difference of the two curves is extended as a straight line. Levels have Kumagai and Oba's correction (Phys. Rev. B 89, 195205), and count from that method's own band edges. The ions beyond the cell are added, as a second vibration that a point charge displaces, to the relaxation energies, Huang–Rhys factors, light, barriers and cross-sections. Cross-sections follow Alkauskas, Yan and Van de Walle (Phys. Rev. B 90, 075202), on each method's anharmonic curves. All take HSE06's electron–phonon coupling with the bands within 26 meV of the edge, uncorrected for the cell's charge, and a point charge's Sommerfeld factor at HSE06's harmonic mean mass. That analysis is by our own code. There is no spin–orbit coupling, dispersion term, vibrational entropy or narrowing of the gap by vibrations.", "lab_check": {"result": "This kind missed most of the marks that were set before it was compared with measurements. Only its levels passed. The figures are HSE06's, mostly for Si, Ge and GaN, and no gate oxide or silicon nitride was checked.", "levels": "Passed in HSE06 and DD-r²SCAN, and missed in the other two. 55 of 57 were found, and missed by 0.13 eV on average (10% of the gap), and by up to 0.67. DD-r²SCAN's missed by 0.13, HISS's by 0.18 and r²SCAN's by 0.28. Differences within a host missed by 0.14 eV, which is 90% of their mean size, though those over 0.2 eV had the right sign in 93% of pairs. The only three in oxides (Ga₂O₃ and ZnO) were all about 0.4 eV too shallow (34 to 71% of their depth). HSE06's gaps of GaN and AlN are 8% too narrow, and the other hybrids' 5 to 16% too wide. Oxides' gaps may be further off.", "relaxation_energies": "Missed. 20 were too large by 0.17 eV on average (53% of the measured mean), as an offset and not a factor, and the other hybrids' were larger still. In GaN about 0.07 eV of that comes from how the measured ones are defined. Changes within a host were good to 28%, and those over 0.1 eV had the right sign in 96% of pairs. Ten phonon energies were 37% too low, largely as they leave out the ions beyond the cell.", "light": "Missed. All 16 energies were too low, by 0.45 eV on average (17%; DD-r²SCAN's missed by 12% and HISS's by 11%) and by up to 1.3 in ZnO, though changes over 0.2 eV within a host all had the right sign. Ten widths in GaN were within 11% on average, but their order was unreliable.", "cross_sections": "Missed badly. 30 of 44 got a value. The 16 that release under three times their relaxation energy were off by a median factor of 10, and by up to 10⁵. The other 14 were off by a median factor of about 6,000, and by up to 10¹⁰ or more, nearly all too low, as were all 7 at attractive centres.", "barriers": "Missed. The cross-sections' own had a value for only 11, which missed by 0.02 eV on average, or as much as their size. Of the 16 classical barriers on the curves, 8 were under 0.1 eV, and the rest were 0.12 to 2.3 eV. So a high barrier or a small cross-section here doesn't show that the real capture is slow."}, "known_error": "A random sample, of 69 levels of 25 defects, was repeated in HSE06 in a cell about twice as large, at one k-point. In gaps over 2 eV the levels moved by 0.3% of the gap on average, the relaxation energies by 1.5% of their mean and the barriers by 5% of theirs. In narrower gaps those were 1.3%, 7% and 27%, the last mostly in a few cases. Cross-sections typically moved under twofold, but at worst by over 10⁵ (in Ge). By the later, fuller set of those repeats, about one in nine distances between the minima, and one in seven Huang–Rhys factors, moved by 10% or more. Searching 26 crossings in all coordinates changed their barriers by about 20% of their mean, and lowered 5 by over 0.1 eV. In a small cell, VASP's HSE06 repeated 172 sums of the two relaxation energies to 0.3% of their mean in the wider gaps, and to 0.5% in the narrower. In one more it ended in another electronic state, and was 55% higher. A barrier that rests on an extended curve is rough. Searching 61 defects again, with three times the random moves, found a lower state at 7 of their 183 stable charges (4%).", "definitions": "Q is the mass-weighted distance along the straight line from the higher charge's minimum (x = 0) to the lower's (x = 1). A charge's relaxation energy is its energy at the other's structure above its own minimum. Its phonon energy is from the cell's curvature along Q about that minimum, and its Huang–Rhys factor counts the phonons in its relaxation. A barrier on the curves is the least classical energy at which the two states meet, with the carrier at its band's edge. Tunnelling or a crossing off the line can make a real activation energy far lower, and a repulsive centre's field adds to it. Marcus's is (released − λ)²/4λ, for the mean relaxation energy λ, where the two are within twofold. A capture is inverted if it releases more than the final charge's relaxation energy. Light's energies are vertical ones, between the level and that band's edge. They're given where they lie in the gap and both charges keep the carrier on the defect, and don't show that it glows. A width is at half height, for a Gaussian. It takes one vibration along the line for all those in the cell, and so is narrower than they would give wherever soft and stiff ones both take part. A cross-section is for direct capture by many phonons alone, into one final structure, and is the coefficient over √(3kT/m), with the density-of-states mass. It leaves out capture through excited or hydrogen-like states, other vibrations, Auger capture and light, so a real one can be far larger. The carrier is taken to be in its band, though many oxides trap holes by themselves. A host's atom between the sites, with an empty site beside it, has sometimes just swung aside by about 1 Å, with its bonds whole. A small v is a vacancy.", "notes_with_values_in_HSE06_unless_they_name_another_method": ["Some of these results are doubtful; see the notes after them."], "band_gap_eV": {"HSE06": 8.11, "DD-r²SCAN": 10.15, "HISS": 9.45, "r²SCAN": 7.15}, "level_above_valence_band_eV": {"HSE06": 7.94, "DD-r²SCAN": 9.24, "HISS": 8.85, "r²SCAN": 7.15}, "distance_between_the_minima_u½Å": {"HSE06": 3.76, "DD-r²SCAN": 3.86, "HISS": 3.97, "r²SCAN": 3.49}, "longest_move_of_an_atom_Å": {"HSE06": 0.43, "DD-r²SCAN": 0.44, "HISS": 0.45, "r²SCAN": 0.4}, "part_of_each_relaxation_energy_from_ions_beyond_the_cell_eV": 0.39, "states": [{"charge": -1, "net_spin_μB": 1, "structure_in_HSE06": "One Zr lies 0.38 Å from a 6-fold site of Al, with 6 O at 2.10 to 2.23 Å and 1 Si at 2.51 Å. One Si lies on a 6-fold site of Al, with 3 O at 1.74 to 1.76 Å. Those two atoms are 2.51 Å apart.", "relaxation_energy_eV": {"HSE06": 2.06, "DD-r²SCAN": 2.18, "HISS": 2.26, "r²SCAN": 1.96}, "phonon_energy_meV": {"HSE06": 36, "DD-r²SCAN": 38, "HISS": 38, "r²SCAN": 36}, "Huang_Rhys_factor": {"HSE06": 50.0, "DD-r²SCAN": 51.0, "HISS": 52.0, "r²SCAN": 48.0}}, {"charge": -2, "net_spin_μB": 0, "structure_in_HSE06": "One Zr lies 0.47 Å from a 6-fold site of Al, with 6 O at 2.08 to 2.32 Å, 1 Si at 2.47 Å and 1 Al at 2.67 Å. One Si lies on a 6-fold site of Al, with 3 O at 1.70 to 1.78 Å. Those two atoms are 2.47 Å apart.", "relaxation_is_a_rough_one_from_an_extended_curve_in": "HSE06", "relaxation_energy_eV": {"HSE06": 1.91, "DD-r²SCAN": 2.07, "HISS": 1.98, "r²SCAN": 1.5}, "phonon_energy_meV": {"HSE06": 42, "DD-r²SCAN": 43, "HISS": 43, "r²SCAN": 42}, "Huang_Rhys_factor": {"HSE06": 40.0, "DD-r²SCAN": 43.0, "HISS": 40.0, "r²SCAN": 30.0}}], "electron_capture": {"reaction": "Si_Al–Zr_Al(-1) + e⁻ → Si_Al–Zr_Al(-2)", "centre": "repulsive", "energy_released_eV": {"HSE06": 0.17, "DD-r²SCAN": 0.9, "HISS": 0.6, "r²SCAN": 0.0}, "Marcus's_barrier_eV": {"HSE06": 0.41, "DD-r²SCAN": 0.17, "HISS": 0.27, "r²SCAN": 0.43}, "absorbed_light_that_frees_the_carrier_eV": {"HSE06": 2.23, "DD-r²SCAN": 3.08, "HISS": 2.86, "r²SCAN": 1.96}, "direct_multiphonon_cross_section_at_300_K_cm²": {"HSE06": "under 1e-24", "DD-r²SCAN": 1.2e-20, "HISS": 5.5e-23, "r²SCAN": "under 1e-24"}, "in_HSE06": {"coupling_eV_per_u½Å": 0.025, "coupling_taken_at": "Si_Al–Zr_Al(-2)", "Sommerfeld_factor_at_300_K": 0.011}}, "hole_capture": {"reaction": "Si_Al–Zr_Al(-2) + h⁺ → Si_Al–Zr_Al(-1)", "centre": "attractive", "energy_released_eV": {"HSE06": 7.94, "DD-r²SCAN": 9.24, "HISS": 8.85, "r²SCAN": 7.15}, "barrier_rests_on_an_extended_curve_in": "r²SCAN", "barrier_on_the_curves_eV": {"HSE06": "over 2.5", "DD-r²SCAN": "over 2.5", "HISS": "over 2.5", "r²SCAN": "over 2.5"}, "Marcus's_barrier_eV": {"HSE06": "over 2.5", "DD-r²SCAN": "over 2.5", "HISS": "over 2.5", "r²SCAN": "over 2.5"}, "emitted_light_eV": {"HSE06": 5.88, "DD-r²SCAN": 7.07, "HISS": 6.58, "r²SCAN": 5.19}, "its_width_at_0_K_eV": {"HSE06": 0.71, "DD-r²SCAN": 0.72, "HISS": 0.73, "r²SCAN": 0.72}, "doubts_on_the_cross_section": "In HSE06 the capture releases over three times its relaxation energy, where one vibration gives far too little, and other routes usually take over. The coupling along the line is very weak, as it is where symmetry forbids it, so other vibrations, or a band just past the edge, may carry the capture. An attractive centre often captures much faster through its hydrogen-like states.", "direct_multiphonon_cross_section_at_300_K_cm²": {"HSE06": "under 1e-24", "DD-r²SCAN": "under 1e-24", "HISS": "under 1e-24", "r²SCAN": "under 1e-24"}, "in_HSE06": {"coupling_eV_per_u½Å": 0.0007, "coupling_taken_at": "Si_Al–Zr_Al(-2)", "Sommerfeld_factor_at_300_K": 31.0}}, "agreement_between_methods": {"the_level_lies": {"in the gap's upper half": "HSE06, DD-r²SCAN and HISS", "outside the gap": "r²SCAN"}, "the_lower_barrier_on_the_curves_is": {"the electron's": "HSE06, DD-r²SCAN, HISS and r²SCAN"}, "the_electron's_capture_is": {"not inverted": "HSE06, DD-r²SCAN, HISS and r²SCAN"}, "the_hole's_capture_is": {"inverted": "HSE06, DD-r²SCAN, HISS and r²SCAN"}, "range_of_λ_among_the_hybrids_as_percent_of_its_mean": 7}, "atoms_in_HSE06": {"orbital_that_takes_the_carrier": "By Löwdin's projections at x = 0.5 and one k-point, which can make like atoms differ, it has 55% on Zr1 (mostly d) and 10% on Al2 (mostly p), and 2% on the half of the atoms that is furthest from the defect.", "bonds_and_near_distances_that_change_most_Å_from_-1_to_-2": ["O13–Al2 1.977 → 2.408", "Al2–O10 2.006 → 2.342", "O2–Al2 2.126 → 2.361", "O12–Al1 2.037 → 2.193", "O14–Al1 1.942 → 2.064", "Al3–O11 1.969 → 1.854"], "columns": "atom | place at x = 0, in Å from the defect's middle | move to x = 1, in Å | moments at x = 0 and 1, in μB", "nearest_atoms": ["Zr1 | 0.02 -0.02 1.25 | 0.01 -0.10 -0.07 | 0.63 0.00", "Si1 | -0.02 0.02 -1.25 | -0.04 -0.06 -0.02 | 0.03 0.00", "O1 | -0.88 1.36 -1.94 | -0.01 0.00 0.01 | 0.00 0.00", "O2 | -0.70 -1.42 -1.97 | -0.02 0.06 -0.16 | 0.01 0.00", "O3 | 1.60 0.13 -1.93 | -0.01 0.01 0.00 | 0.00 0.00", "O4 | 1.04 -1.62 0.38 | 0.29 0.17 -0.14 | 0.04 0.00", "O5 | -1.94 0.14 0.48 | 0.01 0.16 0.13 | 0.05 0.00", "O6 | 0.96 1.65 0.35 | -0.02 -0.04 -0.01 | 0.03 0.00", "O7 | -1.03 -1.46 2.52 | 0.01 0.01 0.06 | 0.03 0.00", "O8 | 1.84 -0.14 2.50 | 0.01 0.02 0.01 | 0.02 0.00", "O9 | -0.77 1.66 2.50 | 0.04 -0.02 0.01 | 0.01 0.00", "Al1 | -2.45 -1.38 1.18 | 0.13 -0.01 -0.10 | 0.03 0.00", "Al2 | 0.05 -2.75 -0.49 | -0.08 0.27 0.32 | 0.02 0.00", "O10 | 1.48 -2.75 -1.91 | 0.00 0.01 -0.04 | 0.00 0.00", "O11 | -1.65 -2.84 0.29 | -0.12 -0.16 0.01 | 0.01 0.00", "O12 | -3.20 -0.11 2.58 | -0.01 0.01 0.04 | 0.00 0.00", "O13 | -0.72 -3.96 -1.86 | -0.04 -0.02 -0.05 | 0.00 0.00", "O14 | -3.16 -2.65 2.46 | 0.00 -0.01 0.01 | 0.00 0.00", "Al3 | -2.36 -4.09 1.63 | -0.05 -0.03 0.01 | 0.00 0.00"]}, "curves_in_HSE06": {"columns": "x | Q in u½Å | the cell's energy in eV above its own minimum, of Si_Al–Zr_Al(-1) | of Si_Al–Zr_Al(-2). Brackets mark a point that the curve leaves out, as one charge's electrons are changing their state there or before it, and a dash one that wasn't obtained.", "points": ["-0.87 | -3.28 | 2.623 | –", "-0.70 | -2.62 | 1.519 | –", "-0.46 | -1.74 | 0.601 | (2.137)", "-0.29 | -1.07 | 0.216 | (1.726)", "0.00 | 0.00 | 0.000 | (1.352)", "0.25 | 0.94 | 0.116 | 1.005", "0.50 | 1.88 | 0.415 | 0.555", "0.75 | 2.82 | 0.905 | 0.164", "1.00 | 3.76 | 1.666 | 0.000", "1.24 | 4.66 | 2.733 | 0.193", "1.42 | 5.33 | 3.769 | 0.622", "1.61 | 6.05 | 5.175 | 1.420", "1.81 | 6.79 | 6.925 | 2.619"]}, "host_crystal": {"primitive_cell_Å": ["-4.7596 0.0000 0.0000", "2.3798 -4.1219 0.0000", "-2.3798 1.3740 4.3321"], "supercell_matrix": [[-2, -3, -1], [0, 2, -1], [3, 0, -1]], "nearest_image_Å": 12.7, "means_over_directions_in_r²SCAN": {"optical_permittivity": 3.1, "static_permittivity": 10.1, "mean_longitudinal_optical_phonon_meV": 108}, "masses_of_one_band_and_valley_in_HSE06": {"electron": {"density_of_states": 0.38, "harmonic_mean": 0.38}, "hole": {"density_of_states": 2.1, "harmonic_mean": 0.9}}}, "notes_on_the_results": {"notes_with_values_in_HSE06_unless_they_name_another_method": ["Si_Al–Zr_Al(-1) is never the lowest charge (a negative U), by at least 0.01 eV: 0 and -2 are equal at 7.38 eV from the valence band's edge.", "This Si_Al–Zr_Al(-2) lies 0.58 eV above the lowest that was found at that charge, and so is metastable. The level between the two charges' lowest states is at 7.37 eV from the valence band's edge.", "At the other charge's structure Si_Al–Zr_Al(-2) has a lower electronic state than the one whose values are given: by 0.80 eV in DD-r²SCAN (net spin 2 μB), 0.68 eV in HISS (net spin 2 μB) and 0.34 eV in r²SCAN (net spin 2 μB).", "In HISS the carrier changes its orbital on the defect between the minima. The curves keep to one orbital, so barriers beyond that change are less sure.", "In r²SCAN the level lies outside the gap, so one of the two charges would give up its carrier to a band.", "In r²SCAN the relaxation energy of Si_Al–Zr_Al(-2) is from a calculated point that the curves leave out, where the carrier has partly spread. The extended curve passes above it, at 2.01 eV, since the spreading lowers that point and the extension can overshoot.", "In r²SCAN the curves leave out one or more points at or between the minima, from where the energy or slope breaks from their trend, so barriers beyond that are less sure."]}, "run_times": ["HSE06 relaxation and search for lower electronic states in our DFT code, 4 runs (190 atoms): 19 to 29 s each on one H100.", "HSE06 in our DFT code: both charges' relaxations, the points of both curves, and the searches for lower electronic states (190 atoms): 201 s on one H100.", "HSE06 relaxation of the perfect supercell, and band edges in the primitive cell, in our DFT code (190 atoms): 22 s on one H200.", "HSE06 electron–phonon couplings with the band edges in our DFT code (190 atoms): 61 s on one H100.", "DD-r²SCAN in our DFT code: both charges' relaxations, the points of both curves, and the searches for lower electronic states (190 atoms): 363 s on one H100.", "DD-r²SCAN relaxation of the perfect supercell, and band edges in the primitive cell, in our DFT code (190 atoms): 14 s on one H200.", "HISS in our DFT code: both charges' relaxations, the points of both curves, and the searches for lower electronic states (190 atoms): 286 s on one H100.", "HISS relaxation of the perfect supercell, and band edges in the primitive cell, in our DFT code (190 atoms): 28 s on one H200.", "r²SCAN in our DFT code: both charges' relaxations, the points of both curves, and the searches for lower electronic states (190 atoms): 892 s on 32 vCPUs (AMD EPYC 9755).", "r²SCAN relaxation of the perfect supercell, and band edges in the primitive cell, in our DFT code (190 atoms): 12 s on 32 vCPUs (AMD EPYC)."]}